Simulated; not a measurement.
{"formula": "Rb2Nb6VCl18", "space_group": "R-3", "property": "band gap and magnetic moments under pressure", "method": {"name": "r²SCAN+U (U = 1 eV on V), from cells of slightly less and more volume with the shape and atoms relaxed, at 0 K", "program": "dft", "known_error": "In our tests of r²SCAN on nine mostly stiff crystals without moments, the gap's dE/d ln V was on average 1.0 eV from the measured one and its dE/dP 7 meV per GPa, though a soft crystal's error per GPa can be many times that, and those tests say nothing of a magnet's slopes."}, "notes": ["The remaining notes are on the crystal's structure and ground state.", "In our tests on five chlorides and bromides, the gap in r²SCAN with a U was up to 1.5 eV too narrow.", "r²SCAN+U can choose the wrong magnetic order, or give one to a crystal that really has none."], "caution": "Some of these results are doubtful; see the notes after them.", "structure": {"cell": {"a": 9.256, "c": 25.409}, "sites": [["Rb", "6c", 0, 0, 0.277], ["Nb", "18f", 0.045, 0.2009, 0.5469], ["V", "3a", 0, 0, 0], ["Cl", "18f", 0.0242, 0.2374, 0.9418], ["Cl", "18f", 0.0471, 0.2469, 0.1672], ["Cl", "18f", 0.0521, 0.2364, 0.3894]], "relaxed_in": "r²SCAN+U (U = 1 eV on V)", "starting_structure": "a calculated one from the Materials Cloud three-dimensional crystals database, as copied in the data set Massive Atomic Diversity"}, "values": {"gap_slope_with_pressure_meV_per_GPa": -7.5, "gap_slope_with_log_volume_eV": 0.22, "least_direct_gap_slope_with_log_volume_eV": 0.1, "log_moment_slope_with_log_volume": -0.02, "hydrostatic_bulk_modulus_GPa": 29.0}, "ground_state": {"method": "r²SCAN+U", "program": "dft", "energy_above_hull_meV_per_atom": 0, "band_gap_eV": 1.14, "magnetic_order": "ferromagnetic", "kind_of_order_is_decided_in_this_method": false}, "notes_on_the_results": {"notes": ["With 2% less and more volume (steps of 0.02 in ln V), and the shape and atoms relaxed, in the same magnetic order, the pressure changes by +0.63 and −0.53 GPa, which is a bulk modulus of 29.0 GPa. Each 1% of volume changes a by 0.38% and c by 0.24%.", "The r²SCAN+U gap changes by −6 meV when squeezed and by +3 meV when stretched, so dE/d ln V is 0.22 eV and dE/dP is −7.5 meV per GPa. The two sides differ, so that slope is rough.", "The least direct gap changes by −3 meV when squeezed and by +1 meV when stretched, so its dE/d ln V is 0.10 eV and its dE/dP is −3.6 meV per GPa. The two sides differ, so that slope is rough.", "The integral of the spin density's size, which is 0.12 μB per atom, changes by +0.05% when squeezed and by −0.05% when stretched, so d ln m/d ln V is −0.02. The net moment doesn't change.", "A slope of under 1 eV in the volume is within the method's error, so even its sign is unsure.", "The remaining notes are on the crystal's structure and ground state.", "The magnetic order is undecided, since the lowest states are too close to rank with confidence. The spins lie 9.3 Å or more apart and hardly couple, so they would be paramagnetic at all but the lowest temperatures."]}, "run_times": {"this_property": ["r²SCAN+U relaxation in a fixed cell, 7 runs (27 atoms, 4×4×4 k-mesh, spin-polarised): from 23 s (1 step) to 91 s (4 steps) on 16 vCPUs, summing to 5.1 min.", "r²SCAN+U single point with band energies, 3 runs (27 atoms, 4×4×4 k-mesh, bands at 31 k-points, spin-polarised): 36 to 37 s each on 16 vCPUs (AMD EPYC), summing to 1.8 min.", "Together these used 1.9 vCPU-hours."]}}